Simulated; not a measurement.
{"formula": "Ca3Mn2WO9", "space_group": "P2_1/c", "property": "magnetic ground state among collinear orders", "method": {"name": "r²SCAN+U (U = 1.7 eV on Mn and 3 eV on W)", "program": "dft", "known_error": "On oxides and halides with a U in our tests, it told rightly whether a magnet has a net moment or is an antiferromagnet in 158 of 184, missed measured ordered moments by 0.3 μB on average, and gave an order to 10 of 11 that really have none. Its competing phases and elements may have used any of our builds. Put on one zero, their energies agreed within 0.13 meV per atom in nine of ten, but about one magnetic run in fifty ended in another state."}, "notes": ["The moments are spins alone, and a site's is that within a sphere whose radius is about 0.4 of its atom's shortest bond.", "A label such as Mn1 counts that element's sites, in the structure's order.", "The values with spin–orbit coupling rest on a further run, with no atom moved and the spins started along c. All the others leave it out.", "In our tests on oxides, the gap in r²SCAN with a U missed measured ones by 0.5 eV on average, and was about as often too wide as too narrow."], "caution": "Some of these results are doubtful; see the notes after them.", "values": {"magnetic_order": "ferromagnetic", "kind_of_order_is_decided_in_this_method": false, "net_moment_μB_per_formula_unit": 8.0, "magnetisation_T": 0.54, "site_moments_μB": {"Mn1": 3.32, "Mn2": 3.42, "Mn3": 3.36, "W": 0.05, "O2": 0.03}, "with_spin_orbit": {"sizes_of_spin_moments_μB": {"Mn": 3.37}, "net_spin_moment_μB_per_formula_unit": 8.0}, "without_it_on_the_same_k_points": {"sizes_of_spin_moments_μB": {"Mn": {"from": 3.32, "to": 3.42}}, "net_spin_moment_μB_per_formula_unit": 8.0}, "list_of_orders": [{"order": "parallel spins", "energy_meV_per_magnetic_atom": 0}, {"order": "spins opposed in none of the Mn1–Mn3 pairs at 3.79 Å, none at 3.88 Å, none of the Mn1–Mn2 pairs at 3.89 Å, all of the Mn2–Mn3 pairs at 5.35 Å and all of the Mn3–Mn3 pairs at 5.44 Å", "energy_meV_per_magnetic_atom": 2.0}, {"order": "spins opposed in none of the Mn1–Mn3 pairs at 3.79 Å, none at 3.88 Å, half of the Mn1–Mn2 pairs at 3.89 Å, none of the Mn2–Mn3 pairs at 5.35 Å and half of the Mn3–Mn3 pairs at 5.44 Å", "energy_meV_per_magnetic_atom": 10.7}, {"order": "spins opposed in all of the Mn1–Mn3 pairs at 3.79 Å, all at 3.88 Å, all of the Mn1–Mn2 pairs at 3.89 Å, none of the Mn2–Mn3 pairs at 5.35 Å and none of the Mn3–Mn3 pairs at 5.44 Å", "energy_meV_per_magnetic_atom": 91}]}, "structure": {"cell": {"a": 7.777, "b": 5.503, "c": 17.785, "beta": 115.52}, "sites": [["Ca", "4e", 0.0777, 0.0371, 0.8354], ["Ca", "4e", 0.2345, 0.5545, 0.0029], ["Ca", "4e", 0.3893, 0.06, 0.1543], ["Mn", "2a", 0, 0, 0], ["Mn", "2b", 0.5, 0, 0], ["Mn", "4e", 0.1654, 0.5108, 0.1666], ["W", "4e", 0.3356, 0.0085, 0.3323], ["O", "4e", 0.1111, 0.1936, 0.5739], ["O", "4e", 0.1304, 0.0288, 0.3627], ["O", "4e", 0.1312, 0.6988, 0.5973], ["O", "4e", 0.1907, 0.2106, 0.2367], ["O", "4e", 0.2128, 0.7206, 0.2651], ["O", "4e", 0.2351, 0.5228, 0.4765], ["O", "4e", 0.4445, 0.2048, 0.8951], ["O", "4e", 0.4655, 0.0219, 0.7025], ["O", "4e", 0.4786, 0.6864, 0.9268]], "relaxed_in": "r²SCAN+U (U = 1.7 eV on Mn and 3 eV on W)", "starting_structure": "a calculated one from the Materials Project"}, "ground_state": {"method": "r²SCAN+U", "program": "dft", "energy_above_hull_meV_per_atom": 21}, "notes_on_the_results": {"notes": ["By their coarse meshes of k-points, the list's energies can be several meV off.", "The magnetic order is undecided, since the lowest states are too close to rank with confidence. One of them has opposed spins and no net moment, and the values are for another. The pairs that O bridges at over 140° are Mn–O–Mn at 3.79 Å (154°) and 3.88 Å (155 to 157°).", "This is the lowest state found from 46 collinear starts. The list's distances and energies, per Mn, are from rougher runs with fewer k-points, on the structure relaxed from parallel spins. With the full k-points, and relaxed only where that promised a gain, the best other state lies 2.0 meV per Mn higher. The list leaves out further states, from +12.9 up.", "The electrons with a U may settle in several states, and this is the lowest that a search found in this cell."]}}